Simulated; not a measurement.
{"material": "amorphous SiO₂/largely crystalline HfO₂ with an oxide layer of 50% Mo and 50% Pm", "family": "dipole layers between amorphous silica and largely crystalline hafnia", "design": {"dopant": "Mo", "codopant": "Pm", "share": 50}, "added_cations_1e14_per_cm2": {"Mo": 3.63, "Pm": 3.63}, "method": "Learned potentials made this structure. NEP89 quenched the two films, and PET-MAD relaxed them, and then, with every mass set to 25 u, melted the middle of the stack at 5000 K, held it at 3200 K for 4.5 ps, cooled it to 1400 K in 9 ps and then to 100 K, and relaxed it. r²SCAN in our DFT code at 500 eV (PAW, Γ point, dipole correction) then relaxed it for up to 12 steps, towards 0.12 eV/Å. Atoms tagged 0 stayed where the potentials put them, and those tagged 2 moved as one body. The undoped stacks' and crystalline oxides' values were calculated beforehand in our DFT code, with the same PAW files. A threshold shift is the vacuum step of a blank, which is the same stack with a layer of HfO₂, less this stack's. The learned potential is poor for open 4f shells, so it melted La in place of Pm, and only the DFT relaxation tells the two apart. There Pm is trivalent, with its 4f electrons held in the core, so their levels are left out of the gap.", "check_against_measurements": "This method missed its check: for six elements, differences between mean shifts were 0.32 V off, where 0.25 was allowed and predicting no change gives 0.44. That supports a large change's direction, and not its size. The other quantities are unchecked. No measured shift was compared for Mo. No measured shift was compared for Pm.", "limits": "There is no silicon channel, gate metal or fixed charge, and the layer was put at the interface by hand. The potentials have no explicit long-range electrostatics. PET-MAD's energies favour large dipoles more than r²SCAN's do, so it probably exaggerates differences between layers. The slab's free faces can set its gap. The melt's height is fixed by an assumed volume for each oxide, which the added thickness mostly repeats.", "note": "This is one small glass. Its step scatters from glass to glass by 0.6 to 1.2 V, depending on the layer, so only the mean of many is a prediction. A state's shares are as our DFT code divides it among the atoms, and another division would give other shares.", "caution": "Some of these results are doubtful; see the notes after them.", "zero_of_the_shifts": "The blank only adds HfO₂ to HfO₂, which should shift nothing, yet its vacuum step lies 0.26 ± 0.05 V from that of the stack with no layer, for an unknown cause. So the zero of these shifts is unsure by about that much, and those from the blank were mostly more negative than the measured ones.", "threshold_shift_of_all_cells_V": {"mean": -0.366, "standard_error": 0.074, "cells": 124, "mean_from_the_stack_with_no_layer": -0.095}, "r2SCAN": {"vacuum_step_hafnia_less_silica_eV": 0.157, "slab_gap_eV": 2.19, "highest_filled_state_shares": {"Si": 0.0, "O": 0.95, "Hf": 0.04, "Mo": 0.0, "Pm": 0.0}, "lowest_empty_state_shares": {"Si": 0.0, "O": 0.39, "Hf": 0.04, "Mo": 0.57, "Pm": 0.01}, "threshold_shift_V": -0.553, "largest_force_left_eV_per_angstrom": 0.064, "dopants": {"Mo": {"effective_coordination_number": 4.13, "oxygen_bond_angstrom": 1.787, "share_of_its_oxygens_on_Si": 0.06, "share_of_its_oxygens_on_Hf": 0.47}, "Pm": {"effective_coordination_number": 6.46, "oxygen_bond_angstrom": 2.41, "share_of_its_oxygens_on_Si": 0.38, "share_of_its_oxygens_on_Hf": 0.29}}, "Si_O_Si_bridges": 46, "oxygens_on_one_Si": 5, "O_O_bonds": 0}, "structure_from_the_learned_potentials": {"cell_angstrom": [10.5, 10.5, 31.0], "elements": "Si O O Si Si Si Si O O Si Si O Si O O O O O O Si O O Si O O O O Si O Si O Si O O O O O O Si O O O Si O Si O Si Si O Si O Si Si O O Si O O O O O O O Si O Si O O O O O O O O O O Hf O O O O O O Hf Hf O Hf Hf Hf Hf O Hf O O Hf Hf Hf O O O O O O Hf Hf O O O O O O O Hf O O Hf O O O O O Hf O Hf O O O O O O O Hf O Hf O Hf Hf O O O Hf O Hf Hf O Mo O O O O O O O O O Mo Pm O O O Pm Pm Mo Mo O O O Pm O O", "tags": "11100111110010101000110110011010100010101011100001110010100110110111010111121121121111111211121121112122112111212211122121112212122112112111221111111111111111111111111111", "positions_angstrom": [[0.932, 0.437, 13.056], [4.136, 4.54, 10.704], [3.686, 8.472, 12.119], [3.596, 3.694, 6.628], [5.059, 10.08, 8.448], [7.67, 4.648, 12.025], [1.048, 5.668, 13.207], [8.669, 1.075, 11.633], [0.064, 1.848, 13.231], [3.372, 7.423, 13.312], [6.963, 6.134, 8.215], [6.933, 4.547, 8.506], [9.319, 10.111, 11.136], [4.485, 0.013, 5.237], [6.113, 4.447, 12.55], [4.47, 0.942, 7.751], [10.152, 9.242, 15.154], [0.477, 1.61, 7.895], [4.698, 9.013, 7.3], [1.615, 8.083, 7.086], [5.685, 6.528, 11.049], [10.192, 5.652, 9.405], [4.222, 6.594, 6.58], [10.24, 3.188, 10.95], [7.85, 3.852, 10.648], [10.227, 4.294, 7.237], [6.672, 10.283, 8.614], [4.788, 9.416, 11.416], [4.738, 0.408, 12.072], [5.058, 1.201, 6.234], [1.55, 7.92, 16.189], [3.952, 9.093, 5.836], [9.99, 10.421, 9.719], [4.401, 7.62, 5.3], [2.312, 8.982, 5.877], [0.42, 6.954, 7.014], [1.775, 7.149, 13.272], [8.428, 6.353, 7.512], [4.261, 3.272, 9.701], [5.656, 6.439, 7.323], [10.419, 9.843, 12.374], [4.059, 3.789, 8.175], [3.511, 1.497, 11.962], [3.396, 2.142, 10.468], [7.153, 3.236, 9.353], [4.502, 2.638, 5.784], [7.608, 0.792, 7.715], [0.862, 3.185, 7.712], [8.03, 2.126, 8.587], [7.072, 7.493, 10.953], [3.904, 7.952, 14.725], [0.481, 4.505, 10.296], [9.959, 5.845, 7.753], [2.048, 3.235, 6.612], [8.565, 8.666, 11.206], [10.395, 0.1, 8.148], [7.177, 7.285, 9.353], [1.39, 3.783, 9.138], [3.802, 5.15, 5.979], [4.418, 9.619, 9.841], [2.095, 0.706, 11.992], [8.996, 0.065, 7.286], [1.665, 0.165, 14.461], [4.922, 5.386, 11.812], [0.916, 9.347, 7.887], [9.464, 2.436, 12.148], [5.745, 2.602, 9.772], [6.268, 8.81, 11.597], [6.688, 1.162, 6.399], [1.098, 5.231, 11.611], [2.917, 7.122, 7.495], [8.019, 6.245, 11.804], [3.762, 0.255, 21.71], [6.678, 2.529, 21.015], [8.905, 7.504, 21.888], [6.668, 0.288, 25.763], [3.641, 7.846, 16.674], [0.926, 1.614, 19.215], [8.598, 6.064, 24.123], [9.052, 10.151, 20.635], [9.687, 3.747, 15.685], [9.862, 4.024, 23.381], [0.712, 8.544, 21.032], [0.49, 10.146, 19.733], [0.496, 3.611, 19.255], [5.069, 5.167, 19.007], [2.697, 1.598, 20.393], [5.536, 6.171, 20.66], [0.078, 2.409, 22.38], [5.196, 5.864, 24.632], [5.957, 8.262, 20.676], [5.588, 2.213, 22.707], [3.564, 2.513, 18.832], [3.508, 9.456, 24.591], [7.352, 9.583, 19.704], [10.258, 5.953, 22.88], [7.534, 7.642, 23.416], [4.019, 2.722, 21.502], [0.478, 7.185, 18.818], [6.839, 6.765, 14.162], [6.58, 4.866, 25.606], [5.469, 0.864, 16.045], [0.3, 7.565, 23.886], [5.428, 9.907, 24.572], [4.075, 9.186, 20.458], [7.451, 5.394, 20.378], [7.342, 2.731, 23.673], [6.042, 6.311, 22.751], [8.513, 6.74, 16.333], [3.145, 8.023, 21.943], [1.92, 2.527, 23.507], [4.232, 3.12, 16.403], [2.672, 0.599, 23.335], [5.994, 7.935, 24.743], [0.196, 5.707, 20.954], [9.267, 6.62, 19.755], [1.547, 3.27, 21.071], [6.313, 0.32, 22.955], [4.554, 4.151, 23.609], [6.553, 2.75, 18.238], [3.441, 6.596, 25.134], [2.943, 4.16, 22.489], [9.498, 2.996, 20.721], [1.965, 6.815, 20.304], [8.476, 9.322, 24.034], [9.82, 0.856, 23.478], [3.466, 7.696, 19.16], [8.833, 2.451, 25.712], [10.088, 5.995, 13.82], [1.769, 5.69, 23.1], [4.388, 1.342, 24.159], [7.746, 3.471, 19.742], [3.68, 5.609, 21.235], [8.11, 0.98, 24.593], [9.134, 2.486, 18.176], [10.169, 9.364, 22.702], [8.234, 4.107, 24.808], [2.95, 5.97, 16.769], [1.098, 0.685, 21.616], [7.752, 10.368, 17.742], [2.391, 7.723, 23.89], [1.387, 9.654, 23.639], [5.091, 1.62, 17.971], [3.558, 4.499, 17.945], [7.393, 9.398, 14.824], [6.943, 6.119, 15.777], [0.225, 1.262, 16.194], [4.01, 5.943, 12.999], [8.519, 3.556, 12.951], [0.202, 9.754, 17.777], [2.836, 9.917, 16.677], [2.054, 5.052, 19.236], [1.383, 3.697, 17.293], [5.494, 6.571, 16.674], [5.433, 0.04, 19.308], [1.043, 9.683, 16.193], [0.436, 5.844, 16.641], [1.688, 4.622, 14.243], [6.944, 4.346, 15.648], [2.563, 10.196, 19.532], [9.01, 7.919, 13.6], [5.793, 2.731, 14.523], [9.268, 2.248, 16.42], [6.747, 10.054, 16.281], [9.468, 4.929, 18.651], [3.753, 2.45, 13.258], [8.039, 7.974, 18.983], [2.076, 2.68, 15.243], [5.567, 8.942, 16.915], [7.872, 1.514, 15.553]]}, "structure_after_r2SCAN": {"cell_angstrom": [10.5, 10.5, 31.0], "elements": "Si O O Si Si Si Si O O Si Si O Si O O O O O O Si O O Si O O O O Si O Si O Si O O O O O O Si O O O Si O Si O Si Si O Si O Si Si O O Si O O O O O O O Si O Si O O O O O O O O O O Hf O O O O O O Hf Hf O Hf Hf Hf Hf O Hf O O Hf Hf Hf O O O O O O Hf Hf O O O O O O O Hf O O Hf O O O O O Hf O Hf O O O O O O O Hf O Hf O Hf Hf O O O Hf O Hf Hf O Mo O O O O O O O O O Mo Pm O O O Pm Pm Mo Mo O O O Pm O O", "tags": "11100111110010101000110110011010100010101011100001110010100110110111010111121121121111111211121121112122112111212211122121112212122112112111221111111111111111111111111111", "positions_angstrom": [[0.86, 0.408, 12.976], [4.077, 4.493, 10.718], [3.626, 8.441, 12.051], [3.596, 3.694, 6.628], [5.059, 10.08, 8.448], [7.613, 4.63, 12.039], [0.87, 5.732, 13.196], [8.602, 1.058, 11.574], [0.047, 1.859, 13.105], [3.28, 7.413, 13.252], [6.963, 6.134, 8.215], [6.933, 4.547, 8.506], [9.251, 10.083, 11.107], [4.485, 0.013, 5.237], [6.052, 4.404, 12.551], [4.47, 0.942, 7.751], [9.986, 9.246, 14.961], [0.477, 1.61, 7.895], [4.698, 9.013, 7.3], [1.615, 8.083, 7.086], [5.633, 6.478, 11.003], [10.168, 5.651, 9.392], [4.222, 6.594, 6.58], [10.164, 3.116, 10.804], [7.786, 3.847, 10.654], [10.227, 4.294, 7.237], [6.672, 10.283, 8.614], [4.737, 9.404, 11.411], [4.664, 0.395, 12.071], [5.058, 1.201, 6.234], [1.294, 7.928, 16.086], [3.952, 9.093, 5.836], [9.963, 10.388, 9.706], [4.401, 7.62, 5.3], [2.312, 8.982, 5.877], [0.42, 6.954, 7.014], [1.698, 7.137, 13.141], [8.428, 6.353, 7.512], [4.227, 3.243, 9.698], [5.656, 6.439, 7.323], [10.324, 9.812, 12.35], [4.059, 3.789, 8.175], [3.404, 1.446, 11.918], [3.354, 2.093, 10.419], [7.127, 3.227, 9.345], [4.502, 2.638, 5.784], [7.608, 0.792, 7.715], [0.862, 3.185, 7.712], [8.03, 2.126, 8.587], [7.008, 7.461, 10.95], [3.72, 7.996, 14.666], [0.415, 4.473, 10.271], [9.959, 5.845, 7.753], [2.048, 3.235, 6.612], [8.488, 8.645, 11.202], [10.395, 0.1, 8.148], [7.151, 7.28, 9.352], [1.39, 3.783, 9.138], [3.802, 5.15, 5.979], [4.408, 9.616, 9.828], [2.024, 0.591, 11.893], [8.996, 0.065, 7.286], [1.551, 0.207, 14.41], [4.872, 5.359, 11.808], [0.916, 9.347, 7.887], [9.408, 2.426, 12.052], [5.719, 2.587, 9.757], [6.203, 8.768, 11.609], [6.688, 1.162, 6.399], [0.898, 5.179, 11.641], [2.917, 7.122, 7.495], [7.943, 6.238, 11.829], [3.395, 0.322, 21.51], [6.278, 2.654, 20.804], [8.506, 7.558, 21.676], [6.267, 0.345, 25.545], [3.379, 7.869, 16.614], [0.55, 1.688, 19.004], [8.197, 6.122, 23.905], [8.66, 10.238, 20.477], [9.353, 3.834, 15.56], [9.461, 4.081, 23.163], [0.283, 8.584, 20.764], [0.085, 10.235, 19.538], [0.118, 3.681, 19.047], [4.698, 5.171, 18.836], [2.307, 1.668, 20.185], [5.17, 6.216, 20.462], [-0.325, 2.468, 22.175], [4.794, 5.922, 24.414], [5.574, 8.302, 20.488], [5.183, 2.276, 22.496], [3.211, 2.5, 18.613], [3.107, 9.513, 24.373], [6.978, 9.636, 19.546], [9.851, 6.012, 22.662], [7.133, 7.7, 23.198], [3.614, 2.783, 21.294], [0.144, 7.157, 18.55], [6.61, 6.892, 14.055], [6.179, 4.923, 25.388], [5.142, 0.88, 15.832], [-0.101, 7.622, 23.669], [5.027, 9.964, 24.354], [3.687, 9.254, 20.265], [7.099, 5.468, 20.126], [6.941, 2.788, 23.455], [5.66, 6.342, 22.535], [8.297, 6.735, 16.198], [2.727, 8.086, 21.712], [1.519, 2.585, 23.289], [3.848, 3.12, 16.184], [2.271, 0.656, 23.117], [5.592, 7.992, 24.525], [-0.19, 5.778, 20.729], [8.92, 6.671, 19.488], [1.147, 3.335, 20.87], [5.912, 0.377, 22.737], [4.153, 4.208, 23.391], [6.149, 2.762, 18.016], [3.04, 6.653, 24.916], [2.542, 4.222, 22.283], [9.104, 3.06, 20.497], [1.594, 6.855, 20.082], [8.076, 9.379, 23.816], [9.42, 0.913, 23.26], [3.119, 7.755, 18.936], [8.432, 2.509, 25.494], [9.968, 6.192, 13.872], [1.368, 5.748, 22.882], [3.987, 1.399, 23.941], [7.361, 3.534, 19.506], [3.303, 5.678, 21.044], [7.709, 1.037, 24.375], [8.748, 2.509, 17.965], [9.762, 9.416, 22.494], [7.833, 4.164, 24.59], [2.675, 5.995, 16.607], [0.716, 0.753, 21.413], [7.402, 10.502, 17.627], [1.99, 7.78, 23.672], [0.986, 9.712, 23.421], [4.721, 1.587, 17.778], [3.193, 4.5, 17.77], [7.223, 9.413, 14.741], [6.691, 6.195, 15.655], [-0.078, 1.321, 15.988], [3.958, 5.935, 12.985], [8.553, 3.578, 12.895], [-0.125, 9.783, 17.599], [2.582, 9.922, 16.638], [1.715, 5.072, 19.061], [1.073, 3.739, 17.096], [5.26, 6.627, 16.589], [5.052, 0.079, 19.153], [0.814, 9.688, 16.071], [0.165, 5.843, 16.414], [1.438, 4.67, 14.252], [6.632, 4.433, 15.456], [2.158, 10.246, 19.37], [8.737, 7.994, 13.562], [5.425, 2.79, 14.526], [8.951, 2.301, 16.218], [6.477, 10.129, 16.129], [9.114, 4.968, 18.399], [3.52, 2.432, 13.2], [7.704, 8.077, 18.775], [1.763, 2.688, 15.122], [5.327, 9.006, 16.79], [7.53, 1.593, 15.34]]}, "notes_on_the_results": {"known_limit": "Where our DFT code holds a lanthanide's 4f shell in the core, it uses pslibrary's PAW files with an added f projector. That projector was set by agreement with VASP, so a repeat in VASP isn't wholly independent. "}, "run_times": ["melt and quench of 2 cells with the learned potential PET-MAD, 64 runs (170 atoms): 2,472 to 7,018 s each on 4 vCPUs (AMD EPYC, Intel Xeon).", "r²SCAN relaxation in our DFT code, 126 runs (170 atoms): 130 to 1,284 s each on 16 vCPUs (AMD EPYC, Intel Xeon).", "HSE06 single point in our DFT code, 4 runs (170 atoms): 498 to 1,972 s each on 16 vCPUs (AMD EPYC, Intel Xeon)."]}